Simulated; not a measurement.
{"formula": "Mn5VCl12", "space_group": "C2/m", "property": "electric field gradients and quadrupole couplings", "method": {"name": "r²SCAN+U+rVV10 (U = 1.7 eV on Mn and 1 eV on V)", "program": "dft", "known_error": "In our tests on 74 crystals, none a known magnet or with a U, 83 quadrupole couplings lay typically 10% from the measured ones, but small ones can be far off, and in four salts with nearly degenerate d orbitals Fe's Mössbauer splittings were mostly 1.6 to 3 times too large."}, "notes": ["The gradients are for atoms at rest. Vzz is the tensor's principal value of largest size. A coupling is the size of eQVzz/h, for the isotope's tabulated quadrupole moment Q (Stone, IAEA, INDC(NDS)-0833, 2021). A site's number counts its element's sites in the structure's order.", "The gradients are those of the magnetic state, whose order, uneven filling of the orbitals or slight distortion can give a site a gradient or an asymmetry that the structure's symmetry forbids. Where it makes a site's atoms differ, the largest is given. An NQR line leaves out the hyperfine field of that order, which would split it.", "The remaining notes are on the crystal's structure and ground state.", "In our tests on five chlorides and bromides, the gap in r²SCAN with a U was up to 1.5 eV too narrow.", "r²SCAN+U+rVV10 can choose the wrong magnetic order, or give one to a crystal that really has none."], "caution": "The crystal's structure or ground state is in some doubt; see the notes after the results.", "structure": {"cell": {"a": 6.357, "b": 11.011, "c": 11.826, "beta": 100.32}, "sites": [["Mn", "2a", 0, 0, 0], ["Mn", "4g", 0, 0.3333, 0], ["Mn", "4h", 0, 0.1667, 0.5], ["V", "2d", 0, 0.5, 0.5], ["Cl", "4i", 0.2113, 0, 0.619], ["Cl", "4i", 0.3733, 0, 0.1202], ["Cl", "8j", 0.2038, 0.3358, 0.619], ["Cl", "8j", 0.1265, 0.1667, 0.8795]], "relaxed_in": "r²SCAN+U+rVV10 (U = 1.7 eV on Mn and 1 eV on V)", "starting_structure": "a guess, made by putting other elements into another crystal's structure, and relaxing or resizing it with learned potentials"}, "values": {"sites": {"Mn1": {"Vzz_1e21_V_per_m2": 0.67, "asymmetry": 0.11, "isotope": "55Mn", "quadrupole_coupling_size_MHz": 5.32, "highest_NQR_line_MHz": 1.59}, "Mn2": {"Vzz_1e21_V_per_m2": 0.67, "asymmetry": 0.05, "isotope": "55Mn", "quadrupole_coupling_size_MHz": 5.31, "highest_NQR_line_MHz": 1.59}, "Mn3": {"Vzz_1e21_V_per_m2": 0.85, "asymmetry": 0.0, "isotope": "55Mn", "quadrupole_coupling_size_MHz": 6.8, "highest_NQR_line_MHz": 2.04}, "V": {"Vzz_1e21_V_per_m2": 0.01, "asymmetry": 0.25, "isotope": "51V", "quadrupole_coupling_size_MHz": 0.012, "highest_NQR_line_MHz": 0.003}, "Cl1": {"Vzz_1e21_V_per_m2": -2.4, "asymmetry": 0.38, "Vzz_axis": "at 61° to its shortest bond (to V)", "isotope": "35Cl", "quadrupole_coupling_size_MHz": 4.74, "highest_NQR_line_MHz": 2.43}, "Cl2": {"Vzz_1e21_V_per_m2": -2.08, "asymmetry": 0.0, "Vzz_axis": "at 56° to its shortest bond (to Mn)", "isotope": "35Cl", "quadrupole_coupling_size_MHz": 4.11, "highest_NQR_line_MHz": 2.05}, "Cl3": {"Vzz_1e21_V_per_m2": -2.4, "asymmetry": 0.38, "Vzz_axis": "at 61° to its shortest bond (to V)", "isotope": "35Cl", "quadrupole_coupling_size_MHz": 4.75, "highest_NQR_line_MHz": 2.43}, "Cl4": {"Vzz_1e21_V_per_m2": -2.0, "asymmetry": 0.0, "Vzz_axis": "at 56° to its shortest bond (to Mn)", "isotope": "35Cl", "quadrupole_coupling_size_MHz": 3.95, "highest_NQR_line_MHz": 1.98}}}, "ground_state": {"method": "r²SCAN+U+rVV10", "program": "dft", "energy_above_hull_meV_per_atom": 0, "magnetic_order": "ferrimagnetic", "kind_of_order_is_decided_in_this_method": false}, "notes_on_the_results": {"notes": ["By Löwdin's projections, Cl1's p orbital along the axis of Vzz holds 1.89 electrons, and the two across it 1.85 each on average; Cl2's p orbital along the axis of Vzz holds 1.89 electrons, and the two across it 1.87 each on average; Cl3's p orbital along the axis of Vzz holds 1.89 electrons, and the two across it 1.85 each on average. These counts move charge from anions to cations, so they compare only between sites with like neighbours, and to about 0.03 electron. In our tests an imbalance of under 0.2 electron followed the gradient poorly.", "The remaining notes are on the crystal's structure and ground state.", "The magnetic order is undecided, since the lowest states are too close to rank with confidence."]}, "run_times": {"this_property": ["r²SCAN+U+rVV10 single point with electric field gradients (18 atoms, 96 k-points, spin-polarised): 40 s on 16 vCPUs (Intel Xeon).", "r²SCAN+U+rVV10 single point (18 atoms, 96 k-points, spin-polarised): 43 s on 16 vCPUs (Intel Xeon).", "Together these used 22 vCPU-minutes."]}}